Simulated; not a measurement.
{"formula": "Tl2LaCeS4", "space_group": "P2/m", "property": "electric field gradients and quadrupole couplings", "method": {"name": "r²SCAN+rVV10", "program": "dft", "known_error": "In our tests on 74 crystals, none a known magnet or with a U, 83 quadrupole couplings lay typically 10% from the measured ones, but small ones can be far off, and in four salts with nearly degenerate d orbitals Fe's Mössbauer splittings were mostly 1.6 to 3 times too large."}, "notes": ["The gradients are for atoms at rest. Vzz is the tensor's principal value of largest size. A coupling is the size of eQVzz/h, for the isotope's tabulated quadrupole moment Q (Stone, IAEA, INDC(NDS)-0833, 2021). A site's number counts its element's sites in the structure's order.", "Spin–orbit coupling is left out, which can move the gradients at and beside Tl and Ce. In our tests it moved some heavy elements' by next to nothing, and Bi's in Bi₂Se₃ by over half.", "We haven't compared a gradient at Tl1 and Tl2 with measurement, so the known error doesn't cover it.", "The gradients are those of the magnetic state, whose order, uneven filling of the orbitals or slight distortion can give a site a gradient or an asymmetry that the structure's symmetry forbids. Where it makes a site's atoms differ, the largest is given. An NQR line leaves out the hyperfine field of that order, which would split it.", "The remaining notes are on the crystal's structure and ground state.", "r²SCAN leaves the 4f electron of trivalent Ce at the Fermi level, which can make an insulator a metal. A partly filled 4f shell has several states in r²SCAN, and a calculation can end in one that is up to 0.1 eV per atom above the lowest.", "r²SCAN+rVV10 can choose the wrong magnetic order, or give one to a crystal that really has none."], "caution": "The crystal's structure or ground state is in some doubt; see the notes after the results.", "values": {"sites": {"Tl1": {"Vzz_1e21_V_per_m2": -5.43, "asymmetry": 0.03}, "Tl2": {"Vzz_1e21_V_per_m2": -5.62, "asymmetry": 0.04}, "La": {"Vzz_1e21_V_per_m2": 5.8, "asymmetry": 0.08, "Vzz_axis": "at 55° to its shortest bond (to S)", "isotope": "139La", "quadrupole_coupling_size_MHz": 28.9, "highest_NQR_line_MHz": 6.18}, "Ce": {"Vzz_1e21_V_per_m2": null}, "S1": {"Vzz_1e21_V_per_m2": 1.27, "asymmetry": 0.2, "isotope": "33S", "quadrupole_coupling_size_MHz": 2.13, "highest_NQR_line_MHz": 1.07}, "S2": {"Vzz_1e21_V_per_m2": 1.15, "asymmetry": 0.24, "isotope": "33S", "quadrupole_coupling_size_MHz": 1.92, "highest_NQR_line_MHz": 0.972}}}, "structure": {"cell": {"a": 7.32, "b": 4.226, "c": 7.761, "beta": 108.33}, "sites": [["Tl", "1a", 0, 0, 0], ["Tl", "1e", 0.5, 0.5, 0], ["La", "1f", 0, 0.5, 0.5], ["Ce", "1g", 0.5, 0, 0.5], ["S", "2m", 0.2387, 0, 0.7079], ["S", "2n", 0.267, 0.5, 0.293]], "relaxed_in": "r²SCAN+rVV10", "starting_structure": "a calculated one from the Alexandria database"}, "ground_state": {"method": "r²SCAN+rVV10", "program": "dft", "energy_above_hull_meV_per_atom": 5, "magnetic_order": "ferromagnetic", "kind_of_order_is_decided_in_this_method": false}, "notes_on_the_results": {"notes": ["In 10²¹ V/m², Vzz comes out as +4.46 (asymmetry 0.00) at Ce. That isn't given as a value, since the f shell may be partly filled, and this calculation can't be relied on for which of its orbitals are filled.", "The remaining notes are on the crystal's structure and ground state.", "The magnetic order is undecided, since the lowest states are too close to rank with confidence.", "Beside the open 4f shell of trivalent Ce, the gap in r²SCAN+rVV10 usually opens at the 4f levels, and one of this size was typically a third of HSE06's in our tests."]}, "run_times": {"this_property": ["r²SCAN+rVV10 single point with electric field gradients (8 atoms, 200 k-points, spin-polarised): 34 s on 16 vCPUs (Intel Xeon)."]}}